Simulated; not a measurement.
{"formula": "Ag2CuF4", "space_group": "Cmmm", "property": "relaxed structure and formation energy", "method": {"name": "r²SCAN+U (U = 3 eV on Cu)", "program": "dft", "known_error": "On oxides, oxysalts and halides of mono- and divalent Cu in our tests, each left out of the fit of its elements' energies, it missed measured formation enthalpies by 0.02 eV per atom on average. Its competing phases and elements may have used any of our builds. Put on one zero, their energies agreed within 0.13 meV per atom in nine of ten, but about one magnetic run in fifty ended in another state."}, "notes": ["A learned potential took the relaxation's first steps, and DFT finished it. No distortion of lower symmetry was looked for, except any that an order of spins or orbitals brings, so the crystal may be unstable against one.", "The hull is built from a list of measured and predicted phases of these elements, in the same method. Most of those were relaxed by a learned potential and then loosely by DFT, which in a few left the potential's cell as it was.", "The energies of the metals with a U, and of O₂, F₂ and Cl₂, each have a shift that is fitted to measured formation enthalpies.", "A label such as F1 counts that element's sites, in the structure's order.", "The formation energy is relative to fcc Ag, Cu's fitted energy and F₂'s fitted energy.", "In our tests on five chlorides and bromides, the gap in r²SCAN with a U was up to 1.5 eV too narrow. We have tested no fluoride, whose gap may be several eV too narrow.", "r²SCAN+U can choose the wrong magnetic order, or give one to a crystal that really has none.", "Where Cu is beyond divalent, the gap and the moments can be false: r²SCAN with a U gave both to LaCuO₃, whose films are paramagnetic metals (Wang et al., arXiv:2504.07369, 2025)."], "caution": "Some of these results are doubtful; see the notes after them.", "values": {"formation_energy_eV_per_atom": -1.372, "energy_above_hull_meV_per_atom": 119, "band_gap_eV": 0.08, "gap_is_direct": false, "least_direct_gap_eV": 0.21, "density_g_per_cm3": 6.38, "volume_Å3_per_atom": 13.21, "magnetic_order": "ferromagnetic", "kind_of_order_is_decided_in_this_method": false, "net_moment_μB_per_formula_unit": 1.0, "dimensions_of_bonding": 3, "is_polar": false, "nearest_neighbours_Å": {"Cu–F": 1.93, "Ag–F": 2.38}, "neighbours": {"Ag": "6 F (4 at 2.38 and 2 at 2.52 Å) and 3 Ag (1 at 3.00 and 2 at 3.01 Å) [distorted AgF₆ trigonal prism]", "Cu": "4 F at 1.93 Å [CuF₄ square, angles 78 to 102°]", "F1": "4 Ag at 2.38 Å", "F2": "2 Cu at 1.93 Å (102° apart) and 2 Ag at 2.52 Å"}, "shortest_distances_of_other_pairs_Å": {"Cu–Cu": 3.01, "Ag–Cu": 3.58}, "lowest_mixture_of_other_formulas": [{"formula": "AgCuF3", "space_group": "P-1", "share_of_atoms": 0.714, "formation_energy_eV_per_atom": -1.607, "structure_is_from": "the Materials Project"}, {"formula": "AgF", "space_group": "P6_3/mmc", "share_of_atoms": 0.286, "formation_energy_eV_per_atom": -1.169, "structure_is_from": "our own calculations"}], "energy_above_that_mixture_meV_per_atom": 110}, "structure": {"cell": {"a": 6.473, "b": 9.504, "c": 3.007}, "sites": [["Ag", "4i", 0, 0.1578, 0], ["Cu", "2c", 0.5, 0, 0.5], ["F", "4f", 0.25, 0.25, 0.5], ["F", "4g", 0.313, 0, 0]], "relaxed_in": "r²SCAN+U (U = 3 eV on Cu)", "before_relaxation": {"source": "a calculated one from the Alexandria database", "space_group": "Cmmm", "cell": {"a": 6.332, "b": 10.348, "c": 3.103}, "sites": [["Ag", "4i", 0, 0.1679, 0], ["Cu", "2c", 0.5, 0, 0.5], ["F", "4f", 0.25, 0.25, 0.5], ["F", "4g", 0.3024, 0, 0]]}}, "notes_on_the_results": {"notes": ["Another state ties with parallel spins, which are shown by convention.", "The lowest orders that were compared lie within 1 meV per magnetic atom of each other, so in this method the crystal would order only below about 10 K, if at all, unless other pairs of spins couple more strongly.", "Through its 6 F, Ag shares edges with 5 Ag, and corners with 4 Ag (Ag–F–Ag 180°) and 4 Cu. Through its 4 F, Cu shares edges with 2 Cu, and corners with 8 Ag.", "The crystal lies 119 meV per atom above another structure of this formula, one from our own calculations in space group P2_1/c. That structure has a formation energy of −1.491 eV per atom and 13.2 Å³ per atom, and is listed with 14 atoms in its primitive cell. On its own mesh of k-points, that structure's gap is 1.5 eV in r²SCAN+U (a full calculation may find another magnetic order, and a gap that differs by about 1 eV).", "The AgF in the mixture lies 20 meV per atom below a measured form, which is in space group Fm-3m (COD 9008598).", "The magnetic order is undecided, since the lowest states are too close to rank with confidence.", "Occupations of the d shells' natural orbitals, out of 1 for each spin, with U = 3 eV on Cu: Cu, majority 1.00 × 3, 0.99 × 2 and minority 1.00 × 3, 0.98, 0.26.", "The electrons with a U may settle in several states, and this is the lowest that a search found in this cell.", "The band gap is indirect, from the zone-boundary point k = (0, 1, 0.5) to the zone-boundary point k = (0.5, 0.5, 0.5). Both edges of the gap belong to the minority spin. The least direct gap within one spin lies at the zone-boundary point k = (0, 0, 0.5). Here k is in the reciprocal axes of the conventional cell."]}, "run_times": {"relaxation_and_ground_state": ["The learned potential PET-MAD, first guess at the structure, which DFT may not use (7 atoms): 15 s on 4 vCPUs (AMD EPYC).", "r²SCAN+U single point, 21 runs: from 4 s (7 atoms, 54 k-points, spin-polarised, light settings) to 35 s (14 atoms, 144 k-points, spin-polarised, light settings) on 4 vCPUs (Intel Xeon), summing to 6.0 min.", "r²SCAN+U single point, 5 runs (spin-polarised, light settings): from 10 s (14 atoms, 150 k-points) to 18 s (28 atoms, 96 k-points) on 16 vCPUs, summing to 73 s.", "r²SCAN+U search for the lowest filling of the orbitals, 2 runs (7 atoms, 45 k-points, spin-polarised, light settings): 5 to 9 s each on 4 vCPUs (Intel Xeon).", "r²SCAN+U relaxation, 4 runs (spin-polarised): from 9 s (7 atoms, 936 k-points, 2 steps) to 36 s (7 atoms, 384 k-points, 9 steps) on 16 vCPUs, summing to 84 s.", "r²SCAN+U single point with band energies, 2 runs (7 atoms, 960 k-points, spin-polarised): 11 s (bands at 31 k-points) and 32 s (bands at 382 k-points) on 16 vCPUs (Intel Xeon).", "Together these used 79 vCPU-minutes."]}}